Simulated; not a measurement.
{"series": "A film of polar (Pca2₁) ZrO₂, at the polar bulk's lattice, between Cu(111) electrodes", "what_changes": "the film's orientation", "about": "These values are gathered from the members' own records, and the series may have further members that aren't given here. A pair of members is compared in the methods that have both. The methods disagree on it if two put it in opposite orders, each by more than any stated margin, and it's otherwise too close to tell if one is within that margin. Signs are counted likewise. A percentage is null where the mean size is within the margin. Agreement between methods doesn't show that they're right.", "quantities": [{"quantity": "the electron barrier at the top electrode, with the polarisation pointing towards it, with HSE06's band edges, in eV", "methods_and_checks": ["Each is a shorted, periodic stack at 0 K, relaxed in r²SCAN+rVV10 in VASP from one domain, with interfaces that the learned potential PET-MAD proposed. The other methods are single points on that structure. The electrodes are strained onto the film, by amounts and in cells that can differ between members. An alloy is one ordered arrangement. A stack with an electrode of pure Fe, Co or Ni has collinear spin, and any other has no spin, even if it's magnetic. A barrier is the distance from the Fermi level to the film's band edge, extrapolated to its outermost cations along the straight line of the electrostatic potential at its middle's atoms, whose slope is the field. In a polar (001) fluorite that line is fitted with a tail from each face, which falls to 31% a plane, so its field is the one that the middle would have without the faces' distortions. The values with HSE06's edges are r²SCAN+rVV10's, moved by HSE06's shift of the edge in the film's bulk, so for one bulk their changes are r²SCAN+rVV10's own. These ideal interfaces miss our marks against measured ones, which are rough, oxidised and full of defects. Our 52 barriers with HSE06's edges are a mean of 0.6 eV (28%) off, counting three that we couldn't calculate as wholly wrong, and their changes between electrodes 0.47 eV (94%), with 71% of signs right. In GaN the Fermi level always came out too near the valence band, by up to 1.2 eV. In our own tests, HSE06 in the whole stack differed from its edges alone by a mean of 0.15 eV, and by up to 0.7 (25%). An electrode twice as thick moved two stacks' barriers by up to 0.07 eV (3%), and Quantum ESPRESSO matched VASP's PBEsol barriers to a mean of 0.01 eV (under 1%). Faces of nearly the same energy can have very different barriers, and the search can miss a lower one. Between HfO₂, Hf₀.₅Zr₀.₅O₂ and ZrO₂ on one electrode, beyond the usual shift between those films, 30% of the barriers differed by over 0.25 eV (14% of their mean), and the worst by 2.5 eV, which can reverse the change on switching. So such a difference may come from the face that was found, and not from the film or electrode."], "members": [{"member": "(001), 8 cation planes thick", "note": "Its cell has 80 Å², with an electrode strained by up to 4%. The film is reconstructed at the face that the polarisation points towards, which can move a barrier by several tenths of an eV.", "HSE06's edges on r²SCAN+rVV10's line-up": 2.94}, {"member": "(111), 6 cation planes thick", "note": "Its cell has 46 Å², with an electrode strained by up to 5%.", "HSE06's edges on r²SCAN+rVV10's line-up": 1.76}]}, {"quantity": "the electron barrier at the top electrode, with the polarisation pointing towards it, in eV", "methods_and_checks": ["Each is a shorted, periodic stack at 0 K, relaxed in r²SCAN+rVV10 in VASP from one domain, with interfaces that the learned potential PET-MAD proposed. The other methods are single points on that structure. The electrodes are strained onto the film, by amounts and in cells that can differ between members. An alloy is one ordered arrangement. A stack with an electrode of pure Fe, Co or Ni has collinear spin, and any other has no spin, even if it's magnetic. A barrier is the distance from the Fermi level to the film's band edge, extrapolated to its outermost cations along the straight line of the electrostatic potential at its middle's atoms, whose slope is the field. In a polar (001) fluorite that line is fitted with a tail from each face, which falls to 31% a plane, so its field is the one that the middle would have without the faces' distortions. These ideal interfaces miss our marks against measured ones, which are rough, oxidised and full of defects. Our 52 barriers with HSE06's edges are a mean of 0.6 eV (28%) off, counting three that we couldn't calculate as wholly wrong, and their changes between electrodes 0.47 eV (94%), with 71% of signs right. In GaN the Fermi level always came out too near the valence band, by up to 1.2 eV. In our own tests, HSE06 in the whole stack differed from its edges alone by a mean of 0.15 eV, and by up to 0.7 (25%). An electrode twice as thick moved two stacks' barriers by up to 0.07 eV (3%), and Quantum ESPRESSO matched VASP's PBEsol barriers to a mean of 0.01 eV (under 1%). Faces of nearly the same energy can have very different barriers, and the search can miss a lower one. Between HfO₂, Hf₀.₅Zr₀.₅O₂ and ZrO₂ on one electrode, beyond the usual shift between those films, 30% of the barriers differed by over 0.25 eV (14% of their mean), and the worst by 2.5 eV, which can reverse the change on switching. So such a difference may come from the face that was found, and not from the film or electrode."], "members": [{"member": "(001), 8 cation planes thick", "note": "Its cell has 80 Å², with an electrode strained by up to 4%. The film is reconstructed at the face that the polarisation points towards, which can move a barrier by several tenths of an eV.", "r²SCAN+rVV10": 2.53, "PBEsol": 2.23, "LDA": 2.18, "RPBE": 2.27}, {"member": "(111), 6 cation planes thick", "note": "Its cell has 46 Å², with an electrode strained by up to 5%.", "r²SCAN+rVV10": 1.35, "PBEsol": 1.13, "LDA": 1.08, "RPBE": 1.18}], "agreement": {"margin": 0.05, "all methods": {"on_each_member's_sign": {"agree": 2, "disagree": 0}, "on_each_pair's_order": {"agree": 1, "disagree": 0}}, "PBEsol against r²SCAN+rVV10": {"on_each_member's_sign": {"agree": 2, "disagree": 0}, "on_each_pair's_order": {"agree": 1, "disagree": 0}, "mean_difference": -0.26, "mean_absolute_difference_as_percent_of_the_mean_size": 13.4, "mean_absolute_difference_in_changes_between_members_as_percent_of_their_mean_size": 6.8}, "LDA against r²SCAN+rVV10": {"on_each_member's_sign": {"agree": 2, "disagree": 0}, "on_each_pair's_order": {"agree": 1, "disagree": 0}, "mean_difference": -0.31, "mean_absolute_difference_as_percent_of_the_mean_size": 16.0, "mean_absolute_difference_in_changes_between_members_as_percent_of_their_mean_size": 6.8}, "RPBE against r²SCAN+rVV10": {"on_each_member's_sign": {"agree": 2, "disagree": 0}, "on_each_pair's_order": {"agree": 1, "disagree": 0}, "mean_difference": -0.215, "mean_absolute_difference_as_percent_of_the_mean_size": 11.1, "mean_absolute_difference_in_changes_between_members_as_percent_of_their_mean_size": 7.6}}}, {"quantity": "the electron barrier at the top electrode, with the polarisation pointing away from it, with HSE06's band edges, in eV", "methods_and_checks": ["Each is a shorted, periodic stack at 0 K, relaxed in r²SCAN+rVV10 in VASP from one domain, with interfaces that the learned potential PET-MAD proposed. The other methods are single points on that structure. The electrodes are strained onto the film, by amounts and in cells that can differ between members. An alloy is one ordered arrangement. A stack with an electrode of pure Fe, Co or Ni has collinear spin, and any other has no spin, even if it's magnetic. A barrier is the distance from the Fermi level to the film's band edge, extrapolated to its outermost cations along the straight line of the electrostatic potential at its middle's atoms, whose slope is the field. In a polar (001) fluorite that line is fitted with a tail from each face, which falls to 31% a plane, so its field is the one that the middle would have without the faces' distortions. The values with HSE06's edges are r²SCAN+rVV10's, moved by HSE06's shift of the edge in the film's bulk, so for one bulk their changes are r²SCAN+rVV10's own. These ideal interfaces miss our marks against measured ones, which are rough, oxidised and full of defects. Our 52 barriers with HSE06's edges are a mean of 0.6 eV (28%) off, counting three that we couldn't calculate as wholly wrong, and their changes between electrodes 0.47 eV (94%), with 71% of signs right. In GaN the Fermi level always came out too near the valence band, by up to 1.2 eV. In our own tests, HSE06 in the whole stack differed from its edges alone by a mean of 0.15 eV, and by up to 0.7 (25%). An electrode twice as thick moved two stacks' barriers by up to 0.07 eV (3%), and Quantum ESPRESSO matched VASP's PBEsol barriers to a mean of 0.01 eV (under 1%). Faces of nearly the same energy can have very different barriers, and the search can miss a lower one. Between HfO₂, Hf₀.₅Zr₀.₅O₂ and ZrO₂ on one electrode, beyond the usual shift between those films, 30% of the barriers differed by over 0.25 eV (14% of their mean), and the worst by 2.5 eV, which can reverse the change on switching. So such a difference may come from the face that was found, and not from the film or electrode."], "members": [{"member": "(001), 8 cation planes thick", "note": "Its cell has 80 Å², with an electrode strained by up to 4%. The film is reconstructed at the face that the polarisation points towards, which can move a barrier by several tenths of an eV.", "HSE06's edges on r²SCAN+rVV10's line-up": 2.23}, {"member": "(111), 6 cation planes thick", "note": "Its cell has 46 Å², with an electrode strained by up to 5%.", "HSE06's edges on r²SCAN+rVV10's line-up": 1.9}]}, {"quantity": "the electron barrier at the top electrode, with the polarisation pointing away from it, in eV", "methods_and_checks": ["Each is a shorted, periodic stack at 0 K, relaxed in r²SCAN+rVV10 in VASP from one domain, with interfaces that the learned potential PET-MAD proposed. The other methods are single points on that structure. The electrodes are strained onto the film, by amounts and in cells that can differ between members. An alloy is one ordered arrangement. A stack with an electrode of pure Fe, Co or Ni has collinear spin, and any other has no spin, even if it's magnetic. A barrier is the distance from the Fermi level to the film's band edge, extrapolated to its outermost cations along the straight line of the electrostatic potential at its middle's atoms, whose slope is the field. In a polar (001) fluorite that line is fitted with a tail from each face, which falls to 31% a plane, so its field is the one that the middle would have without the faces' distortions. These ideal interfaces miss our marks against measured ones, which are rough, oxidised and full of defects. Our 52 barriers with HSE06's edges are a mean of 0.6 eV (28%) off, counting three that we couldn't calculate as wholly wrong, and their changes between electrodes 0.47 eV (94%), with 71% of signs right. In GaN the Fermi level always came out too near the valence band, by up to 1.2 eV. In our own tests, HSE06 in the whole stack differed from its edges alone by a mean of 0.15 eV, and by up to 0.7 (25%). An electrode twice as thick moved two stacks' barriers by up to 0.07 eV (3%), and Quantum ESPRESSO matched VASP's PBEsol barriers to a mean of 0.01 eV (under 1%). Faces of nearly the same energy can have very different barriers, and the search can miss a lower one. Between HfO₂, Hf₀.₅Zr₀.₅O₂ and ZrO₂ on one electrode, beyond the usual shift between those films, 30% of the barriers differed by over 0.25 eV (14% of their mean), and the worst by 2.5 eV, which can reverse the change on switching. So such a difference may come from the face that was found, and not from the film or electrode."], "members": [{"member": "(001), 8 cation planes thick", "note": "Its cell has 80 Å², with an electrode strained by up to 4%. The film is reconstructed at the face that the polarisation points towards, which can move a barrier by several tenths of an eV.", "r²SCAN+rVV10": 1.82, "PBEsol": 1.55, "LDA": 1.52, "RPBE": 1.59}, {"member": "(111), 6 cation planes thick", "note": "Its cell has 46 Å², with an electrode strained by up to 5%.", "r²SCAN+rVV10": 1.49, "PBEsol": 1.28, "LDA": 1.24, "RPBE": 1.3}], "agreement": {"margin": 0.05, "all methods": {"on_each_member's_sign": {"agree": 2, "disagree": 0}, "on_each_pair's_order": {"agree": 1, "disagree": 0}}, "PBEsol against r²SCAN+rVV10": {"on_each_member's_sign": {"agree": 2, "disagree": 0}, "on_each_pair's_order": {"agree": 1, "disagree": 0}, "mean_difference": -0.24, "mean_absolute_difference_as_percent_of_the_mean_size": 14.5, "mean_absolute_difference_in_changes_between_members_as_percent_of_their_mean_size": 18.2}, "LDA against r²SCAN+rVV10": {"on_each_member's_sign": {"agree": 2, "disagree": 0}, "on_each_pair's_order": {"agree": 1, "disagree": 0}, "mean_difference": -0.275, "mean_absolute_difference_as_percent_of_the_mean_size": 16.6, "mean_absolute_difference_in_changes_between_members_as_percent_of_their_mean_size": 15.2}, "RPBE against r²SCAN+rVV10": {"on_each_member's_sign": {"agree": 2, "disagree": 0}, "on_each_pair's_order": {"agree": 1, "disagree": 0}, "mean_difference": -0.21, "mean_absolute_difference_as_percent_of_the_mean_size": 12.7, "mean_absolute_difference_in_changes_between_members_as_percent_of_their_mean_size": 12.1}}}, {"quantity": "the upward polarisation in the film's middle, as a share of the bulk's at the same strain, after relaxing from the upward state", "methods_and_checks": ["Each is a shorted, periodic stack at 0 K, relaxed in r²SCAN+rVV10 in VASP from one domain, with interfaces that the learned potential PET-MAD proposed. The other methods are single points on that structure. The electrodes are strained onto the film, by amounts and in cells that can differ between members. An alloy is one ordered arrangement. A stack with an electrode of pure Fe, Co or Ni has collinear spin, and any other has no spin, even if it's magnetic. The barriers' changes on switching also miss our mark. Eight are a mean of 0.7 eV (130%) from measured ones, which is worse than guessing no change. SrRuO₃'s screening length on BaTiO₃ is 2.1 and 3.4 times two measured ones. An electrode twice as thick moved two stacks' changes by 0.05 eV (14 and 10%). Faces of nearly the same energy can have very different barriers, and the search can miss a lower one. Between HfO₂, Hf₀.₅Zr₀.₅O₂ and ZrO₂ on one electrode, beyond the usual shift between those films, 30% of the barriers differed by over 0.25 eV (14% of their mean), and the worst by 2.5 eV, which can reverse the change on switching. So such a difference may come from the face that was found, and not from the film or electrode."], "members": [{"member": "(001), 8 cation planes thick", "note": "Its cell has 80 Å², with an electrode strained by up to 4%. The film is reconstructed at the face that the polarisation points towards, which can move a barrier by several tenths of an eV.", "r²SCAN+rVV10": 1.14}, {"member": "(111), 6 cation planes thick", "note": "Its cell has 46 Å², with an electrode strained by up to 5%.", "r²SCAN+rVV10": 0.94}]}, {"quantity": "the top electrode's electron barrier with the polarisation pointing away from it, less that with it pointing towards it, in eV", "methods_and_checks": ["Each is a shorted, periodic stack at 0 K, relaxed in r²SCAN+rVV10 in VASP from one domain, with interfaces that the learned potential PET-MAD proposed. The other methods are single points on that structure. The electrodes are strained onto the film, by amounts and in cells that can differ between members. An alloy is one ordered arrangement. A stack with an electrode of pure Fe, Co or Ni has collinear spin, and any other has no spin, even if it's magnetic. A barrier is the distance from the Fermi level to the film's band edge, extrapolated to its outermost cations along the straight line of the electrostatic potential at its middle's atoms, whose slope is the field. In a polar (001) fluorite that line is fitted with a tail from each face, which falls to 31% a plane, so its field is the one that the middle would have without the faces' distortions. A cubic electrode on a perovskite starts from one registry in both polarities, and otherwise each polarity has its own lowest interfaces. A change in their bonding can outweigh the imperfect screening, and reverse the sign. The barriers' changes on switching also miss our mark. Eight are a mean of 0.7 eV (130%) from measured ones, which is worse than guessing no change. SrRuO₃'s screening length on BaTiO₃ is 2.1 and 3.4 times two measured ones. An electrode twice as thick moved two stacks' changes by 0.05 eV (14 and 10%). Faces of nearly the same energy can have very different barriers, and the search can miss a lower one. Between HfO₂, Hf₀.₅Zr₀.₅O₂ and ZrO₂ on one electrode, beyond the usual shift between those films, 30% of the barriers differed by over 0.25 eV (14% of their mean), and the worst by 2.5 eV, which can reverse the change on switching. So such a difference may come from the face that was found, and not from the film or electrode."], "members": [{"member": "(001), 8 cation planes thick", "note": "Its cell has 80 Å², with an electrode strained by up to 4%. The film is reconstructed at the face that the polarisation points towards, which can move a barrier by several tenths of an eV.", "r²SCAN+rVV10": -0.72, "PBEsol": -0.67, "LDA": -0.66, "RPBE": -0.68}, {"member": "(111), 6 cation planes thick", "note": "Its cell has 46 Å², with an electrode strained by up to 5%.", "r²SCAN+rVV10": 0.14, "PBEsol": 0.14, "LDA": 0.15, "RPBE": 0.13}], "agreement": {"margin": 0.05, "all methods": {"on_each_member's_sign": {"agree": 2, "disagree": 0}, "on_each_pair's_order": {"agree": 1, "disagree": 0}}, "PBEsol against r²SCAN+rVV10": {"on_each_member's_sign": {"agree": 2, "disagree": 0}, "on_each_pair's_order": {"agree": 1, "disagree": 0}, "mean_difference": 0.025, "mean_absolute_difference_as_percent_of_the_mean_size": 5.8, "mean_absolute_difference_in_changes_between_members_as_percent_of_their_mean_size": 5.8}, "LDA against r²SCAN+rVV10": {"on_each_member's_sign": {"agree": 2, "disagree": 0}, "on_each_pair's_order": {"agree": 1, "disagree": 0}, "mean_difference": 0.035, "mean_absolute_difference_as_percent_of_the_mean_size": 8.1, "mean_absolute_difference_in_changes_between_members_as_percent_of_their_mean_size": 5.8}, "RPBE against r²SCAN+rVV10": {"on_each_member's_sign": {"agree": 2, "disagree": 0}, "on_each_pair's_order": {"agree": 1, "disagree": 0}, "mean_difference": 0.015, "mean_absolute_difference_as_percent_of_the_mean_size": 5.8, "mean_absolute_difference_in_changes_between_members_as_percent_of_their_mean_size": 5.8}}}, {"quantity": "the top electrode's effective screening length, in Å", "methods_and_checks": ["Each is a shorted, periodic stack at 0 K, relaxed in r²SCAN+rVV10 in VASP from one domain, with interfaces that the learned potential PET-MAD proposed. The other methods are single points on that structure. The electrodes are strained onto the film, by amounts and in cells that can differ between members. An alloy is one ordered arrangement. A stack with an electrode of pure Fe, Co or Ni has collinear spin, and any other has no spin, even if it's magnetic. A barrier is the distance from the Fermi level to the film's band edge, extrapolated to its outermost cations along the straight line of the electrostatic potential at its middle's atoms, whose slope is the field. In a polar (001) fluorite that line is fitted with a tail from each face, which falls to 31% a plane, so its field is the one that the middle would have without the faces' distortions. The effective screening length is ε₀ times the barrier's change on switching, over the displacement field's. A cubic electrode on a perovskite starts from one registry in both polarities, and otherwise each polarity has its own lowest interfaces. A change in their bonding can outweigh the imperfect screening, and reverse the sign. The barriers' changes on switching also miss our mark. Eight are a mean of 0.7 eV (130%) from measured ones, which is worse than guessing no change. SrRuO₃'s screening length on BaTiO₃ is 2.1 and 3.4 times two measured ones. An electrode twice as thick moved two stacks' changes by 0.05 eV (14 and 10%). Faces of nearly the same energy can have very different barriers, and the search can miss a lower one. Between HfO₂, Hf₀.₅Zr₀.₅O₂ and ZrO₂ on one electrode, beyond the usual shift between those films, 30% of the barriers differed by over 0.25 eV (14% of their mean), and the worst by 2.5 eV, which can reverse the change on switching. So such a difference may come from the face that was found, and not from the film or electrode."], "members": [{"member": "(001), 8 cation planes thick", "note": "Its cell has 80 Å², with an electrode strained by up to 4%. The film is reconstructed at the face that the polarisation points towards, which can move a barrier by several tenths of an eV.", "r²SCAN+rVV10": -0.05}, {"member": "(111), 6 cation planes thick", "note": "Its cell has 46 Å², with an electrode strained by up to 5%.", "r²SCAN+rVV10": 0.021}]}, {"quantity": "the field along the polarisation, in MV/cm", "methods_and_checks": ["Each is a shorted, periodic stack at 0 K, relaxed in r²SCAN+rVV10 in VASP from one domain, with interfaces that the learned potential PET-MAD proposed. The other methods are single points on that structure. The electrodes are strained onto the film, by amounts and in cells that can differ between members. An alloy is one ordered arrangement. A stack with an electrode of pure Fe, Co or Ni has collinear spin, and any other has no spin, even if it's magnetic. A barrier is the distance from the Fermi level to the film's band edge, extrapolated to its outermost cations along the straight line of the electrostatic potential at its middle's atoms, whose slope is the field. In a polar (001) fluorite that line is fitted with a tail from each face, which falls to 31% a plane, so its field is the one that the middle would have without the faces' distortions. A cubic electrode on a perovskite starts from one registry in both polarities, and otherwise each polarity has its own lowest interfaces. A change in their bonding can outweigh the imperfect screening, and reverse the sign. The barriers' changes on switching also miss our mark. Eight are a mean of 0.7 eV (130%) from measured ones, which is worse than guessing no change. SrRuO₃'s screening length on BaTiO₃ is 2.1 and 3.4 times two measured ones. An electrode twice as thick moved two stacks' changes by 0.05 eV (14 and 10%). Faces of nearly the same energy can have very different barriers, and the search can miss a lower one. Between HfO₂, Hf₀.₅Zr₀.₅O₂ and ZrO₂ on one electrode, beyond the usual shift between those films, 30% of the barriers differed by over 0.25 eV (14% of their mean), and the worst by 2.5 eV, which can reverse the change on switching. So such a difference may come from the face that was found, and not from the film or electrode."], "members": [{"member": "(001), 8 cation planes thick", "note": "Its cell has 80 Å², with an electrode strained by up to 4%. The film is reconstructed at the face that the polarisation points towards, which can move a barrier by several tenths of an eV.", "r²SCAN+rVV10": 4.08, "PBEsol": 3.84, "LDA": 3.74, "RPBE": 3.9}, {"member": "(111), 6 cation planes thick", "note": "Its cell has 46 Å², with an electrode strained by up to 5%.", "r²SCAN+rVV10": -0.93, "PBEsol": -0.97, "LDA": -1.03, "RPBE": -0.86}], "agreement": {"margin": 0.3, "all methods": {"on_each_member's_sign": {"agree": 2, "disagree": 0}, "on_each_pair's_order": {"agree": 1, "disagree": 0}}, "PBEsol against r²SCAN+rVV10": {"on_each_member's_sign": {"agree": 2, "disagree": 0}, "on_each_pair's_order": {"agree": 1, "disagree": 0}, "mean_difference": -0.14, "mean_absolute_difference_as_percent_of_the_mean_size": 5.6, "mean_absolute_difference_in_changes_between_members_as_percent_of_their_mean_size": 4.0}, "LDA against r²SCAN+rVV10": {"on_each_member's_sign": {"agree": 2, "disagree": 0}, "on_each_pair's_order": {"agree": 1, "disagree": 0}, "mean_difference": -0.22, "mean_absolute_difference_as_percent_of_the_mean_size": 8.8, "mean_absolute_difference_in_changes_between_members_as_percent_of_their_mean_size": 4.8}, "RPBE against r²SCAN+rVV10": {"on_each_member's_sign": {"agree": 2, "disagree": 0}, "on_each_pair's_order": {"agree": 1, "disagree": 0}, "mean_difference": -0.055, "mean_absolute_difference_as_percent_of_the_mean_size": 5.0, "mean_absolute_difference_in_changes_between_members_as_percent_of_their_mean_size": 5.0}}}]}